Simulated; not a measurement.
{"formula": "LiMnO4·3H2O", "space_group": "P6_3mc", "property": "effective masses", "method": {"name": "r²SCAN+rVV10 without spin–orbit coupling or phonons, as the bare bands' conductivity masses, averaged over each edge's carriers at 300 K", "program": "The DFT code and BoltzTraP2 26.3.1"}, "notes": ["A carrier's mass is the harmonic mean over directions.", "The distance to the next band is the least at one k-point, among the states within 0.1 eV of the edge.", "Coordinates of k are in the reciprocal axes of the conventional cell.", "The remaining notes are on the crystal's structure and ground state.", "The gap in r²SCAN+rVV10 is typically 20 to 30% too narrow, by our tests."], "caution": "Some of these results are doubtful; see the notes after them.", "values": {"electron_mass_mₑ": 16, "electron_masses_by_direction_mₑ": {"in the ab plane": 15, "along c": 17}, "electron_density_of_states_mass_mₑ": 25, "effective_density_of_conduction_states_at_300_K_per_cm3": 3.2e+21, "conduction_bottom_at": "near k = (0, 0, 0.29)", "distance_to_the_next_conduction_band_eV": 0.0, "hole_mass_mₑ": 14, "hole_masses_by_direction_mₑ": {"in the ab plane": 38, "along c": 6.2}, "hole_density_of_states_mass_mₑ": 19, "effective_density_of_valence_states_at_300_K_per_cm3": 2.1e+21, "valence_top_at": "K", "distance_to_the_next_valence_band_eV": 0.0}, "structure": {"cell": {"a": 7.6, "c": 5.236}, "sites": [["Li", "2a", 0, 0, 0], ["Mn", "2b", "1/3", "2/3", 0.2407], ["O", "2b", "1/3", "2/3", 0.9378], ["O", "6c", 0.1233, 0.8767, 0.7491], ["O", "6c", 0.4481, 0.5519, 0.3411], ["H", "12d", 0.0663, 0.3357, 0.763]], "relaxed_in": "r²SCAN+rVV10", "starting_structure": "a calculated one from the Materials Project"}, "ground_state": {"method": "r²SCAN+rVV10", "program": "dft", "energy_above_hull_meV_per_atom": 46, "magnetic_order": "none"}, "notes_on_the_results": {"notes": ["Two bands meet at the conduction bottom.", "HSE06 puts the conduction bottom at Γ, so the electrons' masses may differ from these.", "HSE06 puts the valence top at Γ, so the holes' masses may differ from these."], "on_the_method": {"known_error": "We have no test on bands as narrow as its electrons' and holes', whose masses depend strongly on the functional, and whose real carriers often hop as small polarons."}}, "run_times": {"this_property": ["r²SCAN+rVV10 single point with band energies, 5 runs (30 atoms, 45 k-points): from 10 s (bands at 35 k-points) to 33 s (bands at 320 k-points) on 16 vCPUs (AMD EPYC), summing to 1.7 min.", "r²SCAN+rVV10 single point with band energies (30 atoms, 45 k-points, bands at 1 k-point): 11 s on 4 vCPUs (AMD EPYC).", "BoltzTraP2, band interpolation and Boltzmann transport (30 atoms, 12 bands, 294 irreducible k-points): 8 s on 4 vCPUs (AMD EPYC).", "Together these used 28 vCPU-minutes."]}}